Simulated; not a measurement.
{"reaction": "P(NEt2)3 → PH(NEt2)2 + EtN=CHMe", "what": "β-Hydride elimination from NEt2 in tris(diethylamino)phosphine, in the gas", "ligands": {"NEt2": "diethylamido"}, "about": "Each species is calculated as one uncharged molecule in vacuum, in its lowest form found, whatever its form in a real solid, liquid or vapour. Molecules are chosen to fill series, and some have never been made.", "series": ["β-Hydride elimination from NEt2 in M(NEt2)3, in the gas", "β-Hydride elimination from X in PX3, in the gas"], "method": {"program": "The DFT code, in Gaussian basis sets, with all electrons and scalar relativity (X2C).", "structures": "Shapes, conformers and spins were searched with the learned potential OrbMol-v2. The lowest few of each spin were then relaxed in PBE0-D3(BJ), which also gave the harmonic vibrations. That used x2c-TZVPPall on C and H, and the energies' basis on other atoms.", "energies": "Single points on those structures, each with a search for lower electronic states, in x2c-TZVPPall (quadruple zeta from K on) with added diffuse functions, and with no counterpoise correction. Open shells are unrestricted, and so is a singlet where that lowers it. Each species has the spin that is lowest in ωB97M-V, which is the main method. ωB97M(2) is a double hybrid.", "CCSD(T)": "On restricted Hartree–Fock orbitals, in x2c-TZVPPall, plus MP2's change on going to x2c-QZVPPall with added diffuse functions. Hf to Hg instead have cc-pwCVTZ-PP and cc-pwCVQZ-PP, with core potentials. The valence is correlated, with any shells just under it, and the rest is frozen. It isn't extrapolated to a complete basis.", "thermal_terms": "An ideal gas at 1 bar, of rigid rotors with PBE0-D3(BJ)'s unscaled harmonic vibrations. The entropy of modes under about 100 cm⁻¹ is damped by Grimme's formula. Only one conformer counts, so entropies and free energies of floppy molecules are rough. All the methods share these terms, and the spin–orbit shift.", "charges_and_bond_orders": "Intrinsic charges and spin populations come from the DFT code's own form of intrinsic atomic orbitals, and bond orders are Wiberg–Mayer indices in similar orbitals.", "spin_orbit_coupling": "Only degenerate radicals' first-order lowering is counted, from their PBE0 orbitals, or for a free atom from the DFT code's built-in PBE atom."}, "check_against_measurements": "This kind of step is unchecked, as the check had no such case. On 16 measured enthalpies of reductive elimination (of H2, CH4, SiH4 or a halogen, mostly from groups 13 and 14), ωB97M-V is off by a mean of 11 kJ/mol (3.7%), and passes the marks that were set beforehand.", "check_of_the_search": "Of 139 random reactions that were searched again, with 2.5 times the effort and other random starts, 0 of 263 species and 2 of 32 saddles came out over 4 kJ/mol lower. The largest fall in a barrier was 41 kJ/mol (13%). The reaction enthalpies moved by a mean of 0.1 kJ/mol (0.04%). That leaves out 1 whose repeat hadn't ended.", "products_less_reactants": {"enthalpy_at_298_K_kJ_per_mol": {"ωB97M-V": 92.7, "PBE0-D3(BJ)": 94.4, "r²SCAN-D4": 86.5, "ωB97M(2)": 91.1, "CCSD(T)": 88.5}, "agreement": "The 5 values agree on its sign. They span 8 kJ/mol, or 9% of ωB97M-V's.", "its_parts_kJ_per_mol": {"ωB97M-V electronic energy": 108.1, "spin–orbit shift": 0.0, "PBE0-D3(BJ) zero-point energy": -17.4, "heating to 298 K": 2.0}, "PBE0-D3(BJ)_entropy_at_298_K_J_per_mol_K": 215, "ωB97M-V_Gibbs_energy_at_1_bar_kJ_per_mol": {"298 K": 29, "500 K": -16, "700 K": -61}, "D3(BJ)_dispersion's_part_of_PBE0's_value_kJ_per_mol": 32.6}, "barrier": {"path": "One step, in the reactant's spin, in which a hydrogen moves from the ligand's β carbon to the centre, through a four-membered ring. No other mechanism was searched, and one may be faster.", "search": "It's the lowest found in 48 tries with the learned potential OrbMol-v2, refined in PBE0-D3(BJ). It was followed downhill to both sides in PBE0-D3(BJ) too.", "check_against_measurements": "This reaction counts as unchecked, as the check had too few cases like it. A check on 9 measured activation energies (of β-hydride elimination from alkyls of B, Al and Ga, and of the decay of SiH4, Si2H6 and GeH4) missed its marks, as only 5 gave a saddle in PBE0. With ωB97M-V added for such saddles, 9 of the same cases give one, and ωB97M-V is off by a mean of 10 kJ/mol (6.3%), and most on Si2H6, whose saddle lies under its products. Its changes between like molecules are 83% off, and too few are clear for a verdict.", "from_the_separate_reactants_to_the_saddle_without_tunnelling": {"enthalpy_at_298_K_kJ_per_mol": {"ωB97M-V": 267.2, "PBE0-D3(BJ)": 243.9, "r²SCAN-D4": 232.1, "ωB97M(2)": 264.6, "CCSD(T)": 259.2}, "agreement": "The 5 values agree on its sign. They span 35 kJ/mol, or 13% of ωB97M-V's.", "its_parts_kJ_per_mol": {"ωB97M-V electronic energy": 282.6, "spin–orbit shift": 0.0, "PBE0-D3(BJ) zero-point energy": -15.5, "heating to 298 K": 0.1}, "PBE0-D3(BJ)_entropy_at_298_K_J_per_mol_K": 2, "ωB97M-V_Gibbs_energy_at_1_bar_kJ_per_mol": {"298 K": 267, "500 K": 266, "700 K": 265}, "D3(BJ)_dispersion's_part_of_PBE0's_value_kJ_per_mol": 0.2}, "saddle_in_PBE0-D3(BJ)": {"imaginary_wavenumber_cm⁻¹": 825, "breaking": [{"bond": "C–H", "length_Å": 2.024, "order": 0.11}, {"bond": "P–N", "length_Å": 1.625, "order": 0.96}], "forming": [{"bond": "P–H", "length_Å": 1.445, "order": 0.73}], "moving_hydrogen's_intrinsic_charge_e": 0.01, "centre's_intrinsic_charge_e": 1.33, "atoms_Å": "P 0.000 0.000 0.000; C 3.387 -0.316 1.239; C 2.167 0.548 1.503; N 1.379 0.881 0.327; C 2.070 1.510 -0.788; C 2.804 2.780 -0.400; H 3.898 -0.532 2.179; H 4.105 0.181 0.583; H 3.087 -1.259 0.782; H 2.465 1.478 1.999; H 1.505 0.032 2.201; H 2.775 0.807 -1.251; H 1.322 1.738 -1.551; H 3.620 2.579 0.295; H 2.133 3.501 0.071; H 3.235 3.244 -1.288; C -1.347 2.614 1.588; C -1.000 2.558 0.109; N -1.074 1.228 -0.482; C -2.430 0.780 -0.788; C -3.044 1.478 -1.987; H -1.328 3.645 1.947; H -0.627 2.039 2.173; H -2.343 2.212 1.785; H 0.002 2.953 -0.044; H -1.674 3.208 -0.454; H -3.082 0.916 0.085; H -2.393 -0.296 -0.971; H -2.438 1.332 -2.882; H -4.041 1.076 -2.180; H -3.151 2.552 -1.826; C 0.094 -3.496 -0.707; C 0.781 -2.169 -0.587; N 0.090 -1.079 -1.212; C -0.264 -0.975 -2.611; C 0.936 -1.106 -3.529; H -0.049 -3.858 -1.741; H -0.904 -3.470 -0.250; H 0.666 -4.266 -0.184; H 0.113 -1.063 0.972; H 1.850 -2.180 -0.808; H -0.999 -1.752 -2.856; H -0.751 -0.012 -2.771; H 1.454 -2.049 -3.348; H 1.647 -0.295 -3.360; H 0.624 -1.079 -4.575"}}, "rates": {"method": "Transition-state theory for this one path, with no tunnelling or recrossing. It's capped where the step or its reverse would outrun the collisions of hard spheres 5 Å across. It's the forward rate alone, in the high-pressure limit, so a small molecule at a reactor's pressure can be far slower, and a surface far faster. The rates aren't checked against measurements, and an error of 10 kJ/mol changes one 8-fold at 300 °C. The methods share their entropies, whose error can be tenfold too, and isn't in the spread.", "200 °C": {"log10_of_the_rate_per_s": {"ωB97M-V": -16.4, "PBE0-D3(BJ)": -13.8, "r²SCAN-D4": -12.5, "ωB97M(2)": -16.1, "CCSD(T)": -15.5}, "spread_across_methods_in_powers_of_ten": 3.9, "in_ωB97M-V": {"set_by": "the saddle", "ΔH_kJ_per_mol": 267, "log10_of_the_prefactor_of_exp(−ΔH/RT)_per_s": 13.1}}, "300 °C": {"log10_of_the_rate_per_s": {"ωB97M-V": -11.1, "PBE0-D3(BJ)": -9.0, "r²SCAN-D4": -7.9, "ωB97M(2)": -10.9, "CCSD(T)": -10.4}, "spread_across_methods_in_powers_of_ten": 3.2, "in_ωB97M-V": {"set_by": "the saddle", "ΔH_kJ_per_mol": 267, "log10_of_the_prefactor_of_exp(−ΔH/RT)_per_s": 13.2}}, "400 °C": {"log10_of_the_rate_per_s": {"ωB97M-V": -7.4, "PBE0-D3(BJ)": -5.6, "r²SCAN-D4": -4.7, "ωB97M(2)": -7.2, "CCSD(T)": -6.8}, "spread_across_methods_in_powers_of_ten": 2.7, "in_ωB97M-V": {"set_by": "the saddle", "ΔH_kJ_per_mol": 267, "log10_of_the_prefactor_of_exp(−ΔH/RT)_per_s": 13.3}}}, "species": [{"species": "P(NEt2)3", "name": "tris(diethylamino)phosphine", "formula": "C12H30N3P", "spin": "singlet", "starts_relaxed": {"by the learned potential": 52, "by DFT, until clearly higher": 2}, "in_PBE0-D3(BJ)": {"bonds_to_the_centre": [{"ligand": "NEt2", "count": 2, "distances_Å": {"P–N": 1.701}, "bond_order": 0.9, "relaxed_force_constant_N_per_m": 367, "ligand's_intrinsic_charge_e": -0.3}, {"ligand": "NEt2", "count": 1, "distances_Å": {"P–N": 1.735}, "bond_order": 0.83, "relaxed_force_constant_N_per_m": 332, "ligand's_intrinsic_charge_e": -0.31}], "angles_degrees": {"N–P–N": [97, 99, 111]}, "centre's_charge_e": {"intrinsic": 0.9, "Bader": 2.1}, "dipole_moment_D": 1.1, "highest_filled_level_eV": -5.45, "orbital_gap_eV": 5.23, "zero_point_energy_kJ_per_mol": 1105.5, "entropy_at_298_K_J_per_mol_K": 626, "strongest_harmonic_infrared_bands_[cm⁻¹,km/mol]": [[1042, 226], [1249, 109], [1404, 136], [3048, 153], [3124, 274]], "atoms_Å": "P 0.000 0.000 0.000; C 3.491 -0.282 0.282; C 2.432 0.656 0.841; N 1.372 1.001 -0.090; C 1.770 1.734 -1.277; C 2.475 3.045 -0.971; H 4.238 -0.511 1.045; H 4.016 0.158 -0.569; H 3.041 -1.220 -0.048; H 2.906 1.572 1.208; H 1.955 0.187 1.705; H 2.416 1.126 -1.925; H 0.862 1.937 -1.846; H 3.452 2.890 -0.510; H 1.879 3.663 -0.297; H 2.635 3.605 -1.895; C -1.720 2.382 1.345; C -1.243 2.402 -0.101; N -1.122 1.097 -0.741; C -2.406 0.530 -1.125; C -2.953 1.137 -2.405; H -1.826 3.401 1.723; H -1.006 1.856 1.980; H -2.687 1.887 1.447; H -0.277 2.903 -0.148; H -1.929 3.003 -0.706; H -3.146 0.642 -0.320; H -2.275 -0.543 -1.268; H -2.263 0.974 -3.234; H -3.913 0.683 -2.661; H -3.115 2.212 -2.309; C -1.026 -3.435 -1.271; C 0.118 -2.570 -0.769; N 0.047 -1.190 -1.204; C 0.141 -0.941 -2.628; C 1.436 -1.419 -3.264; H -1.041 -3.502 -2.360; H -1.987 -3.035 -0.942; H -0.928 -4.451 -0.883; H 0.114 -2.558 0.323; H 1.073 -3.021 -1.068; H -0.707 -1.407 -3.148; H 0.025 0.132 -2.778; H 1.533 -2.505 -3.224; H 2.301 -0.986 -2.758; H 1.471 -1.124 -4.314"}}, {"species": "PH(NEt2)2", "name": "bis(diethylamino)phosphine", "formula": "C8H21N2P", "spin": "singlet", "starts_relaxed": {"by the learned potential": 48, "by DFT, until clearly higher": 2}, "in_PBE0-D3(BJ)": {"bonds_to_the_centre": [{"ligand": "H", "count": 1, "distances_Å": {"P–H": 1.419}, "bond_order": 0.91, "relaxed_force_constant_N_per_m": 322, "ligand's_intrinsic_charge_e": -0.07}, {"ligand": "NEt2", "count": 2, "distances_Å": {"P–N": 1.697}, "bond_order": 0.92, "relaxed_force_constant_N_per_m": 385, "ligand's_intrinsic_charge_e": -0.29}], "angles_degrees": {"H–P–N": [95], "N–P–N": [114]}, "centre's_charge_e": {"intrinsic": 0.65, "Bader": 1.96}, "dipole_moment_D": 1.83, "highest_filled_level_eV": -6.05, "orbital_gap_eV": 5.8, "zero_point_energy_kJ_per_mol": 760.1, "entropy_at_298_K_J_per_mol_K": 511, "strongest_harmonic_infrared_bands_[cm⁻¹,km/mol]": [[940, 100], [1031, 126], [1243, 134], [3050, 112], [3124, 146]], "atoms_Å": "P 0.000 0.000 0.000; H 0.554 1.290 0.209; C 2.851 -2.487 -0.890; C 1.429 -1.998 -1.100; N 1.280 -0.561 -0.963; C 1.986 0.257 -1.929; C 1.502 0.115 -3.365; H 2.882 -3.578 -0.932; H 3.531 -2.113 -1.657; H 3.226 -2.167 0.083; H 0.775 -2.456 -0.353; H 1.066 -2.345 -2.078; H 1.892 1.298 -1.610; H 3.055 0.024 -1.887; H 1.648 -0.901 -3.738; H 2.057 0.789 -4.021; H 0.441 0.353 -3.447; C -2.339 -1.190 -2.355; C -2.432 -0.353 -1.088; N -1.328 0.567 -0.891; C -1.325 1.752 -1.726; C -2.365 2.779 -1.308; H -3.208 -1.845 -2.448; H -1.443 -1.814 -2.341; H -2.300 -0.566 -3.250; H -3.373 0.207 -1.085; H -2.466 -1.015 -0.218; H -0.334 2.204 -1.669; H -1.477 1.487 -2.781; H -3.378 2.378 -1.370; H -2.191 3.099 -0.280; H -2.318 3.655 -1.957"}}, {"species": "EtN=CHMe", "name": "N-ethylethanimine", "formula": "C4H9N", "smiles": "CC=NCC", "spin": "singlet"}], "run_times": ["search over shapes, conformers and spins, with the learned potential OrbMol-v2, 3 runs (14 to 46 atoms): 39 to 733 s each on 4 vCPUs (AMD EPYC).", "PBE0-D3(BJ) relaxations and vibrations, in the DFT code, 2 runs (32 to 46 atoms): 198 to 497 s each on 16 vCPUs (AMD EPYC).", "single points in four functionals, with PBE0's charges and bond orders, in the DFT code, 3 runs (32 to 46 atoms): 145 to 528 s each on 16 vCPUs (AMD EPYC).", "PBE0-D3(BJ) relaxations and vibrations, in the DFT code (14 atoms): 23 s on 4 vCPUs (AMD EPYC).", "single points in four functionals, with PBE0's charges and bond orders, in the DFT code (14 atoms): 47 s on 4 vCPUs (AMD EPYC).", "CCSD(T) in a triple-zeta basis, and MP2 in a quadruple-zeta one, in the DFT code, 3 runs (32 to 46 atoms): 49 to 209 s each on one H200.", "CCSD(T) in a triple-zeta basis, and MP2 in a quadruple-zeta one, in the DFT code (14 atoms): 19 s on 16 vCPUs (AMD EPYC).", "search for the saddle point, with the learned potential OrbMol-v2 (46 atoms): 1,606 s on 4 vCPUs (AMD EPYC).", "PBE0-D3(BJ) saddle search and vibrations, in the DFT code (46 atoms): 1,104 s on 16 vCPUs (AMD EPYC)."]}